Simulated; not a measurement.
{"formula": "CaRu(PO4)2", "space_group": "C2/m", "property": "refractive index and optical absorption", "method": {"name": "r²SCAN by independent particles, moved to HSE06's gap, without excitons, local fields, phonons or spin–orbit coupling", "program": "dft", "known_error": "We have no test on magnets, and in our tests on 54 other crystals with direct gaps over 1.2 eV, it missed the refractive index measured below the gap by 3% on average."}, "notes": ["The onsets share the error of HSE06's gap. In our one test on a magnet of a 4d or 5d metal HSE06's gap was about 2 eV wider than the measured one, and in 44 magnetic insulators of 3d metals it missed by 0.7 eV on average.", "The remaining notes are on the crystal's structure and ground state.", "r²SCAN can choose the wrong magnetic order, or give one to a crystal that really has none."], "caution": "Some of these results are doubtful; see the notes after them.", "values": {"refractive_index_at_long_wavelengths": 1.92, "electronic_permittivity": 3.68, "refractive_index_at_589_nm": 2.01, "refractive_index_at_589_nm_by_polarisation": {"along c": 1.95, "at 3° from b": 2.02, "nearly perpendicular to the bc plane": 2.05}, "birefringence_at_long_wavelengths": 0.062, "birefringence_at_589_nm": 0.104, "abbe_number": null, "onset_of_direct_absorption_at_1_per_μm_eV": 2.53, "onset_above_band_gap_eV": 0.09, "onset_of_direct_absorption_at_10_per_μm_eV": 3.22, "direct_absorption_at_589_nm_per_μm": 0, "efficiency_of_an_ideal_solar_cell_0.5_μm_thick_by_direct_absorption_percent": 7.9}, "structure": {"cell": {"a": 7.902, "b": 5.249, "c": 7.035, "beta": 92.2}, "sites": [["Ca", "2a", 0, 0, 0], ["Ru", "2c", 0, 0, 0.5], ["P", "4i", 0.3627, 0, 0.722], ["O", "4i", 0.243, 0, 0.5436], ["O", "4i", 0.2828, 0, 0.9115], ["O", "8j", 0.0243, 0.2564, 0.2899]], "relaxed_in": "r²SCAN", "starting_structure": "a calculated one from the Open Quantum Materials Database"}, "ground_state": {"method": "r²SCAN", "program": "dft", "energy_above_hull_meV_per_atom": 17, "magnetic_order": "antiferromagnetic"}, "notes_on_the_results": {"notes": ["Every transition is moved up by 1.59 eV, which makes the least direct gap 2.49 eV, as in HSE06. The band gap in HSE06 is 2.45 eV, and without phonons nothing is absorbed between the two.", "The transition across r²SCAN's least direct gap is forbidden or nearly so: its Kane energy 2|p|²/m is under 0.01 eV. No transition at that point up to 3.0 eV higher has a mean Kane energy of 1 eV.", "The polarisations' onsets lie close together: their spread, from where one reaches 1 per μm to where all do, is 0.07 eV.", "Up to 9 eV, the mean ε₂, smoothed, has 7 peaks, of which the lowest in energy and the most prominent are 0.32 at 2.6 eV, 1.9 at 3.3 eV, 2.5 at 4.7 eV and 2.4 at 7.6 eV.", "The mean index rises by 0.1843 from 656 to 486 nm, for an Abbe number of 5.5, which doesn't count, since the crystal absorbs at or near those wavelengths.", "Sunlight (AM1.5G) offers 6.8 mA/cm² above the band gap of 2.45 eV, of which a film 500 nm thick on a mirror, with no reflection at its front, absorbs 4.0. With only the radiative loss of a perfect absorber with that gap, a film's efficiency would be 7.9%. That is as uncertain as the absorption near the edge.", "The shift exceeds the gap that it corrects, so the strength of the absorption near the edge is uncertain. Where that absorption is strong, the index is uncertain too, even at long wavelengths. In a magnet one shift for all transitions is crude, and those within an ion's own shell, which colour many such crystals, are missing. Its magnetic order, with its orbitals, has less symmetry than the given structure, and so adds to any difference between polarisations. Domains, or warmth, would average that part out.", "The remaining notes are on the crystal's structure and ground state.", "Without a U, the gap in r²SCAN of a compound with moments on an open d shell can be several times too narrow.", "The ground state leaves out spin–orbit coupling, which is strong on Ru, and can change or remove the moments, and with them the order and any gap."]}, "run_times": {"this_property": ["HSE06 single point with band energies (24 atoms, 30 k-points, bands at 8 k-points, spin-polarised): 75 s on 16 vCPUs (AMD EPYC).", "r²SCAN single point with independent-particle optics, 2 runs (24 atoms, 144 k-points, spin-polarised): 43 s (1 k-point for the optics, 51 empty bands) and 22 min (86 empty bands) on 16 vCPUs (AMD EPYC).", "Together these used 6.3 vCPU-hours."]}}